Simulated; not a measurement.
{"formula": "Na3Sm2SbTe6", "space_group": "C2/m", "property": "relaxed structure and formation energy", "method": {"name": "r²SCAN+rVV10", "program": "our DFT code"}, "notes": ["A learned potential took the relaxation's first steps, and DFT finished it. No distortion of lower symmetry was looked for, except any that an order of spins or orbitals brings, so the crystal may be unstable against one.", "The values with spin–orbit coupling rest on a further run, with no atom moved. All the others leave it out. In our tests on six compounds, our DFT code and VASP differed by 0.01 eV per atom on average in the coupling's effect on the formation energy.", "The hull is built from a list of measured and predicted phases of these elements, in the same method. Most of those were relaxed by a learned potential and then loosely by DFT, which in a few left the potential's cell as it was.", "A label such as Na1 counts that element's sites, in the structure's order.", "Our list of phases has no other structure of this formula, so none was compared.", "Sm is calculated as trivalent, with its 4f electrons held in the core, so their moment and levels are left out. Its PAW file is pslibrary's, regenerated with an added f projector that was set by agreement with VASP.", "Holding 4f in the core leaves false steps in formation energy from one lanthanide to the next. The energy above the hull mostly cancels these steps. A frozen 4f shell overstates the lanthanides' contraction. In our r²SCAN tests against measured cells, insulators' volumes were typically 2% too large with Pr or Nd and 1 to 2% too small with Dy to Tm, against 0.5% too large with Y, La or Lu. Sm's empty 4f level may really lie below the conduction band, and narrow the gap.", "The gap in r²SCAN+rVV10 is typically 20 to 30% too narrow, by our tests.", "With spin–orbit coupling a gap in r²SCAN+rVV10 is usually too narrow, so it needn't be nearer the real one than the gap without.", "Its values with spin–orbit coupling are our DFT code's without it, plus the changes that VASP finds in r²SCAN, since our DFT code can't add it with our PAW files that hold 4f electrons in the core."], "values": {"formation_energy_eV_per_atom": -1.225, "energy_above_hull_meV_per_atom": 6, "band_gap_eV": 1.9, "gap_is_direct": false, "least_direct_gap_eV": 2.04, "density_g_per_cm3": 5.47, "volume_Å3_per_atom": 31.82, "magnetic_order_without_4f_moments": "none", "formation_energy_with_spin_orbit_eV_per_atom": -1.211, "band_gap_with_spin_orbit_eV": 1.78, "least_direct_gap_with_spin_orbit_eV": 1.87, "dimensions_of_bonding": 3, "is_polar": false, "nearest_neighbours_Å": {"Sb–Te": 3.07, "Sm–Te": 3.13, "Na–Te": 3.2}, "neighbours": {"Na1": "6 Te (4 at 3.20 and 2 at 3.27 Å) [NaTe₆ octahedron, angles 86 to 94°]", "Na2": "6 Te (4 at 3.20 and 2 at 3.28 Å) [NaTe₆ octahedron, angles 86 to 93°]", "Sm": "6 Te (2 at 3.13 and 4 at 3.14 Å) [SmTe₆ octahedron]", "Sb": "6 Te (2 at 3.07 and 4 at 3.08 Å) [SbTe₆ octahedron]", "Te1": "1 Sb at 3.07 Å, 2 Sm at 3.13 Å and 3 Na (2 at 3.20 and 1 at 3.27 Å)", "Te2": "1 Sb at 3.08 Å, 2 Sm at 3.14 Å and 3 Na (2 at 3.20 and 1 at 3.28 Å)"}, "lowest_mixture_of_other_formulas": [{"formula": "NaSmTe2", "space_group": "R-3m", "share_of_atoms": 0.667, "formation_energy_eV_per_atom": -1.58, "structure_is_from": "the Materials Project"}, {"formula": "NaSbTe2", "space_group": "R-3m", "share_of_atoms": 0.333, "formation_energy_eV_per_atom": -0.532, "structure_is_from": "the Materials Project"}], "energy_above_that_mixture_meV_per_atom": 6}, "structure": {"cell": {"a": 7.714, "b": 13.358, "c": 7.842, "beta": 109.11}, "sites": [["Na", "2a", 0, 0, 0], ["Na", "4g", 0, 0.335, 0], ["Sm", "4h", 0, 0.1668, 0.5], ["Sb", "2d", 0, 0.5, 0.5], ["Te", "4i", 0.2513, 0, 0.7359], ["Te", "8j", 0.2427, 0.3365, 0.7378]], "relaxed_in": "r²SCAN+rVV10", "before_relaxation": {"source": "a calculated one from the Alexandria database", "space_group": "C2/m", "cell": {"a": 7.787, "b": 13.486, "c": 7.981, "beta": 108.97}, "sites": [["Na", "2a", 0, 0, 0], ["Na", "4g", 0, 0.3357, 0], ["Sm", "4h", 0, 0.1668, 0.5], ["Sb", "2d", 0, 0.5, 0.5], ["Te", "4i", 0.2503, 0, 0.7322], ["Te", "8j", 0.2416, 0.3365, 0.7342]]}}, "notes_on_the_results": {"notes": ["Through its 6 Te, each Na shares edges with 6 Na, 4 Sm and 2 Sb, and corners with 4 Sm and 2 Sb. Through its 6 Te, Sm shares edges with 6 Na, 3 Sm and 3 Sb, and corners with 6 Na. Through its 6 Te, Sb shares edges with 6 Na and 6 Sm, and corners with 6 Na.", "The formation energy is relative to bcc Na, rhombohedral Sm, rhombohedral Sb and trigonal Te.", "No moments survive from a start with parallel spins.", "The band gap is indirect, from a point near k = (0.18, 0.29, 0.12) to the zone-boundary point k = (0, 1, 0). The least direct gap lies at a point near k = (0.26, 0, 0.31). Here k is in the reciprocal axes of the conventional cell.", "In VASP's r²SCAN, the gap with spin–orbit coupling is 1.81 eV, against 1.92 eV without it. Its band edges weren't searched for again with spin–orbit coupling, so its gap with that may be too wide."], "on_the_method": {"known_error": "On compounds with a large volume per atom in our tests, it missed measured formation enthalpies by 0.06 eV per atom and volumes by 1.7% on average. Its competing phases and elements may have used any of our builds. Put on one zero, their energies agreed within 0.13 meV per atom in nine of ten, but about one magnetic run in fifty ended in another state."}}, "run_times": {"relaxation_and_ground_state": ["The learned potential PET-OMat, first guess at the structure, which DFT may not use (12 atoms): 8 s on 4 vCPUs (Intel Xeon).", "Our DFT code, r²SCAN+rVV10 single point (12 atoms, 3×3×3 k-mesh, spin-polarised): 32 s on 4 vCPUs (Intel Xeon).", "Our DFT code, r²SCAN+rVV10 single point (12 atoms, 96 k-points): 8 s on 16 vCPUs (Intel Xeon).", "Our DFT code, r²SCAN+rVV10 relaxation (12 atoms, 3×3×3 k-mesh, 5 steps): 10 s on 16 vCPUs (Intel Xeon).", "Our DFT code, r²SCAN+rVV10 single point with band energies, 3 runs (12 atoms, 3×3×3 k-mesh): from 9 s (bands at 81 k-points) to 18 s (bands at 73 k-points) on 16 vCPUs (Intel Xeon), summing to 38 s.", "Our DFT code, r²SCAN+rVV10 single point with band energies (12 atoms, 3×3×3 k-mesh, bands at 11 k-points): 25 s on 4 vCPUs (Intel Xeon)."]}}